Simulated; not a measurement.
{"formula": "Ti3CrNi12", "space_group": "P4/mmm", "property": "magnetic ground state among collinear orders", "method": {"name": "r²SCAN", "program": "dft", "known_error": "On metals of V to Ni other than oxides and halides in our tests, it told rightly whether a magnet has a net moment or is an antiferromagnet in 82 of 96, made strong magnets' net moments 14% too large on average, and gave moments to 13 of 22 that have no magnetic order. Its competing phases and elements may have used any of our builds. Put on one zero, their energies agreed within 0.13 meV per atom in nine of ten, but about one magnetic run in fifty ended in another state."}, "notes": ["The moments are spins alone, and a site's is that within a sphere whose radius is about 0.4 of its atom's shortest bond.", "A label such as Ni2 counts that element's sites, in the structure's order.", "The polarisation is averaged over about 0.1 eV.", "Moments that are too large can reverse the polarisation's sign, as they do in iron.", "r²SCAN puts the magnetic metals Cr, Fe and Co too low in energy beside many of their compounds, so one that has been made can seem unstable, most of all where that element is among its competing phases.", "In our tests r²SCAN made most magnetic metals' net moments too large, a few by over half. A weak moment can be several times too large, and even a large one may not be real."], "caution": "Some of these results are doubtful; see the notes after them.", "structure": {"cell": {"a": 3.562, "c": 14.256}, "sites": [["Ti", "1a", 0, 0, 0], ["Ti", "2g", 0, 0, 0.2524], ["Cr", "1b", 0, 0, 0.5], ["Ni", "1c", 0.5, 0.5, 0], ["Ni", "1d", 0.5, 0.5, 0.5], ["Ni", "2h", 0.5, 0.5, 0.2502], ["Ni", "4i", 0, 0.5, 0.1251], ["Ni", "4i", 0, 0.5, 0.3757]], "relaxed_in": "r²SCAN", "starting_structure": "a calculated one from the Alexandria database"}, "values": {"magnetic_order": "ferromagnetic", "kind_of_order_is_decided_in_this_method": false, "net_moment_μB_per_formula_unit": 2.6, "magnetisation_T": 0.17, "site_moments_μB": {"Cr": 2.68, "Ni2": -0.07, "Ni3": -0.03, "Ni5": -0.03}, "spin_polarisation_at_fermi_level_percent": 88, "list_of_orders": [{"order": "parallel spins", "energy_meV_per_magnetic_atom": 0}, {"order": "spins opposed in none of the Cr–Cr pairs at 3.56 Å, none at 5.04 Å and all at 14.26 Å", "energy_meV_per_magnetic_atom": 4.8}, {"order": "spins opposed in all of the Cr–Cr pairs at 3.56 Å, none at 5.04 Å and all at 14.26 Å", "energy_meV_per_magnetic_atom": 41}, {"order": "spins opposed in all of the Cr–Cr pairs at 3.56 Å, none at 5.04 Å and none at 14.26 Å", "energy_meV_per_magnetic_atom": 42}]}, "ground_state": {"method": "r²SCAN", "program": "dft", "energy_above_hull_meV_per_atom": 23}, "notes_on_the_results": {"notes": ["By their coarse meshes of k-points, the list's energies can be several meV off.", "The magnetic order is undecided, since the lowest states are too close to rank with confidence. One of them has opposed spins and no net moment, and the values are for another.", "This is the lowest state found from nine collinear starts. The list's distances and energies, per Cr, are from rougher runs with fewer k-points, on the structure relaxed from parallel spins. With the full k-points, and relaxed only where that promised a gain, the best other state lies 1.0 meV per Cr higher. The list leaves out further states, from +44 up."]}}